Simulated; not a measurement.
{"formula": "TiAu", "space_group": "P4/nmm", "property": "relaxed structure and ground state", "method": {"name": "revPBE", "program": "dft", "in_general": "The crystal is relaxed with density functional theory in a plane-wave PAW code, using revPBE, a GGA functional, with spin. DFT starts from a learned potential's guess (PET-MAD or PET-OMat) where that lies near the starting structure, and from the starting structure too where the guess goes far. A few collinear magnetic orders are tried wherever a moment survives, and the relaxation keeps the starting symmetry unless such an order lowers it. All this is at 0 K, for perfectly ordered crystals, without zero-point energy, spin–orbit coupling, a Hubbard U or long-range dispersion forces."}, "structure": {"origin_choice": 2, "cell": {"a": 3.369, "c": 6.158}, "sites": [["Ti", "2c", 0.25, 0.25, 0.1347], ["Au", "2c", 0.25, 0.25, 0.6408]], "relaxed_in": "revPBE", "starting_structure": "a calculated one from the Materials Project", "before_relaxation": {"space_group": "P4/nmm", "origin_choice": 2, "cell": {"a": 3.322, "c": 6.103}, "sites": [["Ti", "2c", 0.25, 0.25, 0.1355], ["Au", "2c", 0.25, 0.25, 0.6397]]}}, "values": {"volume_Å3_per_atom": 17.47, "density_g_per_cm3": 11.64, "formation_energy_eV_per_atom": -0.433, "band_gap_eV": 0.0, "magnetic_order": "none"}, "notes_on_the_results": {"notes": ["Relaxed TiAu: space group P4/nmm, 4 atoms in the primitive cell, 17.47 Å³ per atom, 11.64 g/cm³", "Neighbours: Ti has 6 Au (4 at 2.75, 1 at 3.04 and 1 at 3.12 Å) and 8 Ti (4 at 2.90 and 4 at 3.37 Å). Au has 6 Ti (4 at 2.75, 1 at 3.04 and 1 at 3.12 Å) and 4 Au at 2.95 Å.", "Formation energy: −0.433 eV per atom, from hcp Ti (space group P6_3/mmc) and fcc Au (space group Fm-3m).", "Magnetism: no moments. No lower state came from starting with parallel spins.", "Band gap (revPBE): none, so it is a metal. The density of states at the Fermi level, averaged over about 0.1 eV, is 0.54 per eV per atom."]}, "run_times": {"this_calculation": ["revPBE single point, 4 runs (4 atoms): from 5 s (432 k-points, light settings) to 7 s (432 k-points, spin-polarised, light settings) on 4 vCPUs (AMD EPYC), summing to 25 s.", "revPBE relaxation, 2 runs (4 atoms, 6 steps): 7 s (512 k-points) and 33 s (3,072 k-points) on 4 vCPUs (AMD EPYC).", "revPBE single point with band energies (4 atoms, 640 k-points, bands at 277 k-points): 5 s on 4 vCPUs (AMD EPYC).", "Together these used 4.7 vCPU-minutes."]}}